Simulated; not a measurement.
{"formula": "Fe2Rh3Pd2", "space_group": "Cmmm", "property": "Bader charges", "method": {"name": "r²SCAN, with Bader's analysis of the density", "program": "our DFT code", "known_error": "In our tests on over 100 crystals, our DFT code's and VASP's mean charges of an element differed by 0.01 e in the median, and by about 0.3 e at most, in perchlorates, where our DFT code's match a calculation with all the electrons."}, "notes": ["Sites are numbered by element in the order of the structure's list, and are given only where an element's atoms differ by 0.05 e or more.", "A Bader charge is not an oxidation state: in a salt it's usually smaller, and in an alloy it also counts how the atoms share the space.", "Our own script averages the atoms' charges, and gives any maximum of the density on a bond between two like atoms of a non-metal or metalloid to those atoms.", "Electrons between the atoms, as in an electride, count as an atom's unless the density has a maximum there.", "The remaining notes are on the crystal's structure and ground state.", "r²SCAN puts the magnetic metals Cr, Fe and Co too low in energy beside many of their compounds, so one that has been made can seem unstable, most of all where that element is among its competing phases.", "r²SCAN can give a metal moments that are too large, or that the real one lacks, and can choose the wrong order."], "structure": {"cell": {"a": 2.7, "b": 26.835, "c": 2.704}, "sites": [["Fe", "4i", 0, 0.1382, 0], ["Rh", "2a", 0, 0, 0], ["Rh", "4j", 0, 0.4294, 0.5], ["Pd", "4j", 0, 0.2944, 0.5]], "relaxed_in": "r²SCAN", "starting_structure": "a calculated one from the Alexandria database"}, "values": {"mean_charges_e": {"Fe": 0.63, "Rh": -0.2, "Pd": -0.33}, "charges_of_unlike_sites_e": {"Rh1": 0.0, "Rh2": -0.3}, "mean_basin_volumes_Å3": {"Fe": 10.5, "Rh": 14.6, "Pd": 16.6}}, "ground_state": {"method": "r²SCAN", "program": "our DFT code", "energy_above_hull_meV_per_atom": 108, "magnetic_order": "antiferromagnetic"}, "run_times": {"this_property": ["Our DFT code, r²SCAN single point with Bader charges (14 atoms, 450 k-points, spin-polarised): 62 s on 16 vCPUs (AMD EPYC)."]}}